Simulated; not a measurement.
{"material": "A free film of antipolar orthorhombic (Pbca) ZrO2 with (001) faces, 6 layers of cations thick, at its crystal's own lattice, with 5 × (H2O taken up) on each face of the cell", "series": ["A free film of antipolar orthorhombic (Pbca) ZrO2 with (001) faces, 6 layers of cations thick, at its crystal's own lattice, with both faces ended alike. What changes is the ending.", "A free film of a compound in the phase antipolar orthorhombic (Pbca) with (001) faces, 6 layers of cations thick, at its crystal's own lattice, with 5 × (H2O taken up) on each face of the cell. What changes is the compound.", "A free film of antipolar orthorhombic (Pbca) ZrO2 with (001) faces, 6 layers of cations thick, at its crystal's own lattice, with n × (H2O taken up) on each face of the cell. What changes is the number n."], "method": "Plane-wave PAW DFT in VASP 6.6.1, with static nuclei and a 600 eV cutoff, on a neutral periodic film of Zr24O58H20 with 14 Å of vacuum and a dipole correction. It was cut from the crystal's r²SCAN+rVV10 structure (indexed on a cell of 10.068, 5.263 and 5.085 Å at 90.0°, 90.0° and 90.0°), with a face of 5.263 × 10.068 Å at 90.0°. Energies are on a 2×1 k-mesh that is shifted off Γ. Levels are on a 2×2 one with Γ, which can miss a band's edge, and so are HSE06's energies, as differences from r²SCAN+rVV10's. One-shot HSE06 is HSE06's energy and levels on r²SCAN+rVV10's orbitals, without self-consistency. There is no vibrational energy, substrate or electrode. The learned potential PET-MAD, with an electrostatic term of ours, relaxed 3294 arrangements of a face on 5 cuts of the crystal, with the inside held, and then 128 whole films. It also relaxed 3 starts made from the forms that like films take at another thickness or strain, in a smaller cell or in a like compound. With steps from PET-MAD, r²SCAN+rVV10 relaxed 3 structures, and this is the lowest that keeps the phase. The others ended +0.02 and +0.04 eV from it. No larger cell was searched, and no other phase unless this film or a like one fell into it. Every atom was free, with no symmetry. The other functionals' values are single points on that structure and on its crystal's. By our own marks, a film keeps its phase if at most a twentieth of its middle layers' bonds break, as few are new, and as vectors they lie within 0.35 Å of the crystal's on average. A bond that moves by over 1.2 Å counts as broken.", "known_errors": ["r²SCAN+rVV10's adsorption energies of water, with no vibrations, against 10 heats measured on oxides' powders: 39% off on average (our mark is 25%), and 10 are too large in size; the changes between them are 59% off (mark 50%), and 26 of 33 go the right way. This missed our marks.", "r²SCAN+rVV10's adsorption energies of water and ammonia, with no vibrations, against 6 from thermal desorption off single faces of TiO2 and MgO: 24% off on average (our mark is 25%), and 5 are too large in size; the changes between them are 40% off (mark 50%), and 6 of 6 go the right way. This met our marks.", "r²SCAN+rVV10's surface energies with water, against 7 measured on powders: 62% off on average (our mark is 25%), and 0 are too large in size; the changes between them are 92% off (mark 50%), and 13 of 17 go the right way. This missed our marks.", "The crystals' ionisation energies in HSE06, one-shot or self-consistent, against 9 from photoemission on oxides and GaN: 7% off on average (our mark is 10%), and 3 are too large in size; the changes between them are 71% off (mark 50%), and 24 of 27 go the right way. This missed our marks.", "A search with twice the effort, from another seed, found a lower form, by over 0.02 J/m², in 3 of 34 films with an ending or moved ions that keep their phase. The largest gain was 0.09 J/m², or 8% of their mean surface energy.", "The records give the forms so found, but a film with no such start may have missed as much.", "With hydrogen on the faces, the levels depend on which of several nearly tied arrangements is lowest. In 33 of our first 94 watered films with several forms, those within 0.1 eV of each other differed by over 0.5 eV in the vacuum's step, and by up to 1.9 eV, or 30% of an ionisation energy.", "In PBEsol, Quantum ESPRESSO's energies for each area differ from VASP's by 1.1% on average, in 82 of our bare films.", "On average over the 319 of our bare ZrO2 films that had both, one-shot HSE06 differs from self-consistent HSE06 by 0.2% in the energy for each area, +0.05 eV (+0.6%) in the ionisation energy and +0.12 eV (+2.4%) in the gap."], "doubts": ["Some of these results are doubtful; see the notes after them."], "thickness_at_the_crystal's_density_nm": 1.53, "r²SCAN+rVV10_phase": "Of the 84 bonds that its middle has as cut, it has broken 0, and it has made 0 new. As vectors they lie 0.01 Å from the crystal's. The coordination there is 6.8. So it keeps its phase.", "energies": {"about": "The film's energy over that of its crystal and the gases, for the area of its two faces, so it's their mean. The cell takes up 10 H2O, as free molecules at 0 K.", "surface_energy_J_per_m2": {"r²SCAN+rVV10": -0.377, "r²SCAN": -0.39, "PBEsol": -0.47, "LDA": -0.879, "one-shot HSE06": -0.24}, "the_compound's_usual_phase": "monoclinic (P2₁/c)", "the_film's_energy_over_that_phase's_crystal_and_the_gases_meV_per_cation": {"r²SCAN+rVV10": -82.8, "r²SCAN": -67.7, "PBEsol": -88.4, "LDA": -216.0, "one-shot HSE06": -11.7}, "its_own_crystal's_part_of_that_meV_per_cation": {"r²SCAN+rVV10": 21.0, "r²SCAN": 39.8, "PBEsol": 41.0, "LDA": 26.4, "one-shot HSE06": 54.5}, "coverage": "9.44 × (H2O taken up) per nm²", "energy_of_the_change_from_the_bare_film_eV": {"for": "each (H2O taken up)", "r²SCAN+rVV10": -1.553, "r²SCAN": -1.387, "PBEsol": -1.346, "LDA": -1.78, "one-shot HSE06": -1.2, "methods_agree_on_the_sign": "yes"}}, "r²SCAN+rVV10_stress": {"about": "The film's stress beyond its crystal's, as the mean of its two faces. It's positive where a face would shrink, and x is along the cell's first axis.", "surface_stress_N_per_m": {"xx": -1.49, "yy": -0.69, "xy": -0.37}}, "levels_eV": {"the_top's_vacuum_over_the_bottom's": {"r²SCAN+rVV10": -1.04, "r²SCAN": -1.04, "PBEsol": -1.01, "LDA": -1.02}, "about_the_edges": "Against the vacuum beside each face. The film's own edges are its last filled and first empty levels, wherever in the film they lie. The crystal's edges are those of the bulk, placed by the mean potential at the middle layers' cations, so they leave out surface states and confinement.", "the_film's_own_edges": {"r²SCAN+rVV10": {"top": {"ionisation_energy": 5.55, "electron_affinity": 1.17}, "bottom": {"ionisation_energy": 6.59, "electron_affinity": 2.21}, "gap": 4.38}, "one-shot HSE06": {"top": {"ionisation_energy": 6.32, "electron_affinity": 0.71}, "bottom": {"ionisation_energy": 7.36, "electron_affinity": 1.74}, "gap": 5.61}}, "the_crystal's_edges": {"r²SCAN+rVV10": {"top": {"ionisation_energy": 5.56, "electron_affinity": 1.2}, "bottom": {"ionisation_energy": 6.6, "electron_affinity": 2.24}, "gap": 4.36}, "one-shot HSE06": {"top": {"ionisation_energy": 6.31, "electron_affinity": 0.74}, "bottom": {"ionisation_energy": 7.35, "electron_affinity": 1.78}, "gap": 5.57}}, "change_in_the_crystal's_ionisation_energy_from_the_bare_film_as_the_faces'_mean": {"r²SCAN+rVV10": -1.61, "one-shot HSE06": -1.61, "methods_agree_on_the_sign": "yes"}}, "r²SCAN+rVV10_structure": {"about": "Coordinations are Hoppe's effective ones, with their weighted bond lengths. An anion's charge is Bader's, with its hydrogens'. A face's anions are those down to 1.2 Å under its outer layer of cations.", "space_group_within_0.05_A": "P1", "its_cut_leaves_two_like_faces": true, "the_crystal": {"coordination": 6.8, "bond_A": 2.151, "bader_charge_e": 2.68, "anions": ["8 O on 3 cations at 2.12 Å, -1.33 e", "8 O on 4 cations at 2.19 Å, -1.35 e"]}, "layers_of_cations_from_the_top": {"coordination": [6.7, 6.8, 6.8, 6.8, 6.8, 6.9], "bond_A": [2.144, 2.151, 2.151, 2.15, 2.15, 2.147], "bader_charge_e": [2.69, 2.68, 2.68, 2.68, 2.68, 2.7]}, "spacings_between_them_A": [2.539, 2.537, 2.542, 2.539, 2.558], "their_changes_from_the_crystal's_percent": [-0.2, -0.2, 0.0, -0.1, 0.6], "each_face's_anions_and_any_foreign_ones_inside": {"top": ["1 O on 2 cations at 2.02 Å, -1.29 e", "2 O on 3 cations at 2.12 Å, -1.33 e", "1 OH on 1 cation at 2.16 Å, -0.70 e", "5 OH on 2 cations at 2.19 Å, -0.69 e", "1 OH2 on 0 cations, -0.02 e", "1 OH2 on 1 cation at 2.29 Å, -0.01 e"], "bottom": ["2 O on 3 cations at 2.11 Å, -1.33 e", "2 OH on 1 cation at 2.12 Å, -0.69 e", "6 OH on 2 cations at 2.17 Å, -0.68 e", "1 OH2 on 0 cations, -0.01 e"]}, "cell_A": [[5.263, 0.0, 0.0], [0.0, 10.068, 0.0], [0.0, 0.0, 35.3]], "fractional_positions": {"H": "0.6184 0.4790 0.8014; 0.6718 0.4919 0.7569; 0.8692 0.3222 0.7556; 0.4984 0.2666 0.7491; 0.2559 0.9904 0.7416; 0.3060 0.4612 0.7408; 0.2064 0.2352 0.7394; 0.8575 0.1051 0.7271; 0.8914 0.6105 0.7157; 0.4972 0.8524 0.7071; 0.5059 0.1488 0.2926; 0.0032 0.3498 0.2917; 0.6396 0.6106 0.2748; 0.1347 0.8953 0.2733; 0.3971 0.7519 0.2590; 0.2591 0.4927 0.2585; 0.7550 0.0178 0.2571; 0.9375 0.7241 0.2519; 0.6629 0.8688 0.2302; 0.6099 0.9732 0.1986", "O": "0.5959 0.4341 0.7776; 0.3887 0.1991 0.7385; 0.9328 0.2749 0.7338; 0.7561 0.5429 0.7175; 0.2680 0.9629 0.7156; 0.7733 0.0285 0.7154; 0.2736 0.4670 0.7139; 0.6195 0.7948 0.6935; 0.1245 0.7102 0.6907; 0.6301 0.2869 0.6630; 0.1321 0.2098 0.6630; 0.2635 0.9757 0.6448; 0.7574 0.5212 0.6448; 0.2354 0.4743 0.6440; 0.7385 0.0221 0.6433; 0.8801 0.7934 0.6235; 0.3832 0.7038 0.6226; 0.3764 0.2091 0.5909; 0.8753 0.2897 0.5908; 0.7390 0.5221 0.5725; 0.2395 0.9773 0.5725; 0.2605 0.4762 0.5718; 0.7623 0.0228 0.5715; 0.1217 0.7081 0.5528; 0.6227 0.7915 0.5524; 0.6249 0.2903 0.5188; 0.1251 0.2094 0.5188; 0.7611 0.5225 0.5004; 0.2616 0.9774 0.5004; 0.2393 0.4768 0.4996; 0.7395 0.0229 0.4995; 0.3762 0.7091 0.4813; 0.8770 0.7908 0.4811; 0.8771 0.2905 0.4468; 0.3771 0.2094 0.4467; 0.7397 0.5224 0.4283; 0.2401 0.9772 0.4282; 0.7616 0.0226 0.4274; 0.2616 0.4772 0.4274; 0.6253 0.7898 0.4100; 0.1252 0.7097 0.4098; 0.1235 0.2065 0.3753; 0.6242 0.2926 0.3751; 0.7639 0.5231 0.3562; 0.2645 0.9759 0.3559; 0.7422 0.0234 0.3550; 0.2417 0.4753 0.3548; 0.8664 0.7887 0.3387; 0.3673 0.7107 0.3384; 0.3841 0.2067 0.3063; 0.8836 0.2928 0.3059; 0.7378 0.0350 0.2846; 0.7255 0.5295 0.2844; 0.2364 0.4633 0.2842; 0.2271 0.9713 0.2841; 0.0893 0.7185 0.2672; 0.5730 0.7736 0.2664; 0.7436 0.9396 0.2145", "Zr": "0.9628 0.3822 0.6810; 0.4720 0.1125 0.6799; 0.9719 0.8870 0.6793; 0.4527 0.6108 0.6789; 0.5343 0.3843 0.6084; 0.0353 0.1159 0.6084; 0.0319 0.6161 0.6078; 0.5355 0.8819 0.6069; 0.9668 0.3844 0.5364; 0.4673 0.1153 0.5364; 0.4650 0.6151 0.5357; 0.9672 0.8843 0.5354; 0.5346 0.3847 0.4644; 0.0348 0.1152 0.4643; 0.5340 0.8844 0.4636; 0.0336 0.6152 0.4636; 0.9674 0.3821 0.3924; 0.4669 0.1170 0.3922; 0.9651 0.8835 0.3919; 0.4652 0.6166 0.3918; 0.5360 0.3957 0.3207; 0.0344 0.1034 0.3204; 0.0337 0.6188 0.3189; 0.5351 0.8814 0.3183"}}, "notes_on_the_results": {"doubts": ["The bare film that its change counts from lies on another cut of the crystal, so that change includes rearranging the film from one cut to the other.", "The bare film that its change counts from is only metastable, 0.16 J/m² over one that has left the phase, in r²SCAN+rVV10.", "Some of its molecules are on no cation, and can turn at little cost, so its levels and the vacuum's step are those of just one of many nearly tied arrangements."]}, "run_times": ["a search of the faces with the learned potential PET-MAD, 14 runs (72 to 102 atoms): 166 to 1,842 s each on 16 vCPUs (AMD EPYC, Intel Xeon).", "relaxations with the learned potential PET-MAD, 7 runs (72 to 102 atoms): 52 to 106 s each on 8 vCPUs (AMD EPYC, Intel Xeon).", "a film's PBEsol single point in Quantum ESPRESSO (72 atoms): 893 s on 16 vCPUs (AMD EPYC).", "a crystal's PBEsol single point in Quantum ESPRESSO (24 atoms): 103 s on 8 vCPUs (AMD EPYC)."]}